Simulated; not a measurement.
{"formula": "Sr2MnTiO5", "space_group": "Ima2", "property": "orbital make-up of the electronic states", "method": {"name": "r²SCAN+U (U = 1.7 eV on Mn and 1.4 eV on Ti), with Löwdin's projections of the states", "program": "our DFT code", "known_error": "In our tests on eleven compounds of Cr to Ni, VASP's U, which acts on other orbitals than our DFT code's, gave the d states 1 to 9 points more of the valence edge, in one made the lowest empty state another band's, and moved the d states' centre up by up to 0.4 eV and the anion's p down by up to 0.6 in the five where those were compared, while another choice of orbitals often changes a share by 10 to 60% of itself."}, "notes": ["Our DFT code projects the states on free atoms' orbitals, made orthogonal by Löwdin's method, and our own script averages over energy, so counts and shares are approximate.", "A shell's centre is the mean energy of the middle 80% of its filled states, over all its element's atoms, and its marks are the means around their 10% and 90% points. Its count includes its share of the bonds, so a formally empty shell has one too.", "What a shell has below the lowest energy that is counted, as in the 2s bands of N, O and F, is left out, so its count can be short.", "Energies are from the valence-band top, and states are counted down to −12 eV. A shell may have gaps between its marks, so its centre is a mean and needn't be a level. Weight in a distant band can pull a mark far out, and the centre too.", "The U lowers the filled states of the shell that it acts on and raises the empty ones, so these figures depend on its size.", "The shares of the highest filled and the lowest empty state are means over any states that are degenerate with them. Those within 0.3 eV can differ, since a flatter band nearby can outweigh that state.", "The rest of the states lies in shells that aren't named, such as most elements' outer s, or in no orbital, as between the atoms. Most metals' empty p shells aren't projected on, so their neighbours' counts and shares take in part of that weight.", "The empty d shell of Sr is projected on for the shares, and not for the counts.", "The d shell of Sr is wide enough to take in part of the neighbours' states, so its weight in the filled states can be too high.", "The remaining notes are on the crystal's structure and ground state.", "In our tests on oxides of divalent Mn or Ni, the gap in r²SCAN with a U was mostly too narrow, by up to 1.8 eV.", "r²SCAN+U can choose the wrong magnetic order, or give one to a crystal that really has none."], "structure": {"cell": {"a": 15.899, "b": 5.599, "c": 5.548}, "sites": [["Sr", "8c", 0.113, 0.0101, 0], ["Mn", "4b", 0.25, 0.5572, 0.028], ["Ti", "4a", 0, 0, 0.4986], ["O", "4b", 0.25, 0.6088, 0.3879], ["O", "8c", 0.0069, 0.7464, 0.2439], ["O", "8c", 0.1241, 0.0329, 0.4828]], "relaxed_in": "r²SCAN+U (U = 1.7 eV on Mn and 1.4 eV on Ti)", "starting_structure": "a calculated one from the Materials Project"}, "values": {"filled_shells": {"Mn 3d": {"electrons_per_atom": 5.2, "centre_eV": -2.59, "lower_mark_eV": -4.5, "upper_mark_eV": -0.4}, "Ti 3d": {"electrons_per_atom": 1.9, "centre_eV": -4.41, "lower_mark_eV": -5.4, "upper_mark_eV": -2.6}, "O 2p": {"electrons_per_atom": 5.2, "centre_eV": -3.22, "lower_mark_eV": -4.9, "upper_mark_eV": -1.5}}, "shares_within_0.3_eV_of_the_valence_band_top_percent": {"Mn 3d": 45, "O 2p": 44, "Ti 3d": 3, "Sr 4d": 2, "the rest": 6}, "shares_within_0.3_eV_of_the_conduction_band_bottom_percent": {"Ti 3d": 93, "O 2p": 4, "Sr 4d": 3}, "shares_of_the_highest_filled_state_percent": {"Mn 3d": 46, "O 2p": 46, "Ti 3d": 2, "Sr 4d": 1, "the rest": 4}, "shares_of_the_lowest_empty_state_percent": {"Ti 3d": 96, "Sr 4d": 3, "O 2p": 1}}, "ground_state": {"method": "r²SCAN+U", "program": "our DFT code", "energy_above_hull_meV_per_atom": 42, "magnetic_order": "antiferromagnetic"}, "run_times": {"this_property": ["Our DFT code, r²SCAN+U single point with density of states, 2 runs (36 atoms, 75 k-points, 726-point k-mesh for the density of states, spin-polarised): 7.7 to 10 min each on 16 vCPUs (AMD EPYC).", "Of these, the runs added for the analysis of the shells (methods run: r²SCAN+U) used 2.0 vCPU-hours.", "Of these, the runs added for the analysis of the band edges (methods run: r²SCAN+U) used 2.7 vCPU-hours.", "A calculation may also rest on runs that weren't added for it."]}}